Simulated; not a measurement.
{"fragment": "AlCl3", "formula": "AlCl3", "covered_by": "(Cp)*, 7 in the cell, or 3.8 a nm²", "abbreviations": {"Cp": "cyclopentadienyl, C5H5"}, "face": "θ-CuAl₂(001)", "about": "Part of a network of reactions for the thermal atomic layer deposition of CuAl2 on itself. The slab was cut from the crystal at rev-vdW-DF2's lattice (a = 6.044, c = 4.870 Å), and is 7.1 Å thick, with its lowest 55% of atoms held and Al outermost. In rev-vdW-DF2 it had the lowest surface energy of 29 endings of 9 low-index faces that aren't polar, each in its smallest cell, at chemical potentials midway between those of the film's equilibria with its two neighbouring solids. In rev-vdW-DF2's tests of this slab with Cl, CO and an adatom, a finer k-mesh than the energies' moved an energy of adsorption by up to 0.07 eV (5.8%), a wider cell (where the site was the same) by 0.02 eV (1.8%), and more held layers by 0.10 eV (8.0%), where the percentages are of those energies' mean size. The film is taken to be this form of the crystal, though it may grow in another, or be amorphous.", "method": "Plane-wave PAW DFT in our DFT code. rev-vdW-DF2 made the structures and vibrations, from starts that learned potentials proposed, and r²SCAN+rVV10, optB88-vdW and RPBE are single points on those structures. optB88-vdW is close kin to rev-vdW-DF2, so their agreement shows little. RPBE has no dispersion, so it binds large fragments too weakly, to the slab and to each other. A star marks what is adsorbed. Energies are electronic, with no zero-point energy unless they say so. PET-MAD ran with D3 dispersion. The slab is Al80Cu30, with its lowest 60 atoms held, in a cell of 1.83 nm² by 27.5 Å, with a dipole correction. Its k-mesh is 2×2 shifted for structures and 3×3 for energies, which are extrapolated from a Gaussian smearing of 0.2 eV. Each energy had a search for lower electronic states. rev-vdW-DF2's also tested for a magnet, and the other methods have spin only where it found one. In a bond or a structure the slab's atoms are marked (s) and the layer's (l), and z is from the slab's highest atom under the layer alone. Atoms count as bonded within 1.22 times the sum of their covalent radii plus 0.1 Å, and hollows of different stacking aren't told apart. Wavenumbers are with the slab held still, so by the reduced mass the stretch of a bond to one of its atoms is too low, by up to about half where that atom is much the lighter. The layer is held still too, so the stretch of a heavy atom's bond to one of its light atoms can be several times too low. The layer's copies are spectators, and whatever the equation names is added to them. Every structure has that same count, which stay whole on the slab but are arranged anew, and its energy is taken against the layer alone, as its own search arranged it, which needn't be the lowest way. What is added can squeeze the spectators into the rest of a small cell, which can cost more than on a wide face at this coverage. Only a metal atom that is added, bare or in a complex, may bond to spectators, and not if one of its ligands is their like. Any other bond to one counts as another species, and so as another step. Whether such a layer would form, or last at a process's temperature, isn't tested here.", "the_layer_alone_in_rev-vdW-DF2": {"copies_by_their_bonds": {"C to 1 Al (×3)": 3, "C to 1 Al (×2)": 2, "C to 1 Al": 2}, "it_rebuilds_the_face": "It moves atoms of the slab by up to about 0.9 Å."}, "known_errors": ["Against 9 binding energies of H, O and small molecules on Ru, Rh and Ir, derived from measurements, the mean absolute error was 0.33 eV (29% of the mean size) in rev-vdW-DF2, 0.49 (43%) in r²SCAN+rVV10, 0.33 (29%) in optB88-vdW and 0.29 (25%) in RPBE. In rev-vdW-DF2, all of them were too strong. RPBE's error is mostly that of NH₃ and two alkanes, which it binds too weakly or not at all. In rev-vdW-DF2, 7 differences between them of over 0.2 eV (0.61 on average) were 25% off, and 100% had the right sign. So rev-vdW-DF2 missed our pass mark (0.2 eV and 25%, with differences under 50% off and 85% right in sign). Trends between faces are barely tested. No measured case had a halogen, a precursor or a large ligand, or was on Mo or a compound.", "In all 26 whole reactions that were checked against tabulated enthalpies (of metal halides, carbonyls and RuO₄), all four methods put the way from the gaseous precursor to the film too far uphill, by a mean 1.6 to 1.9 eV a molecule (47% to 57% of the mean size). Their spread doesn't show this error, and how it's shared among the steps is unknown.", "That check is of clean faces. Among spectators only two values were checked, water's binding among O on Ru and CO's barrier to burning among O on Rh (with 0.44 of a layer, against the measured 0.5), and the mean absolute error was 0.18 eV (20% of the mean size) in rev-vdW-DF2, 0.33 (37%) in r²SCAN+rVV10, 0.18 (21%) in optB88-vdW and 0.27 (30%) in RPBE. These are too few for a pass.", "A lower arrangement may exist. A fragment that is no step's reactant has seldom had such a start.", "Of 161 random states and tops on covered faces, a search twice as long from another seed found one lower by over 0.1 eV for 29 (18%), by 1.12 eV at most, and only a higher one for 25. It found one for 1 of the 2 that had none.", "In 14 random cases with no spin in the narrower cells, VASP's r²SCAN+rVV10 gave the saddles' heights over their two ends within 0.008 eV of this program's on average (1.0% of their mean size), and 0.04 eV at worst."], "search": "The learned potential PET-MAD relaxed 112 starts, and then 96 changes to the lowest. The starts brought the free molecule down onto the layer or into a hole in it, or took its poses from the clean face, so a lower form may lie behind a barrier. Some were set aside, as a spectator rose out of contact with the slab (25 starts); two spectators came within bonding distance (7 starts); it broke up (3 starts); one of the slab's atoms left its site (1 start). Another learned potential relaxed the lowest again. DFT relaxed 5 of the proposed structures.", "reaction": "AlCl3(g) → AlCl3*", "its_energy_eV": {"covered": {"rev-vdW-DF2": -1.27, "r²SCAN+rVV10": -1.41, "optB88-vdW": -1.4, "RPBE": -0.47, "range": "0.94 eV, 83% of their mean size (0.14 eV without RPBE)", "signs": "agree"}, "clean": {"rev-vdW-DF2": -1.83, "r²SCAN+rVV10": -1.8, "optB88-vdW": -1.92, "RPBE": -1.13}}, "rise_from_the_clean_face_eV": {"rev-vdW-DF2": 0.56, "r²SCAN+rVV10": 0.39, "optB88-vdW": 0.52, "RPBE": 0.65, "range": "0.26 eV, 49% of their mean size (0.17 eV without RPBE)", "signs": "agree"}, "in_rev-vdW-DF2": {"bonded": "it lies clear of the slab; Al to a spectator's C", "bonded_on_the_clean_face": "Al to 1 Al; Cl to 1 Al (×2)", "bonds_to_the_slab_Å": "none, and the nearest contact is 4.81 Å", "own_bonds_Å": {"Al1–Cl2": 2.16, "Al1–Cl3": 2.13, "Al1–Cl4": 2.14}, "bader_charge_e": -0.07, "bader_charges_e": {"Al1": 2.36, "Cl2": -0.81, "Cl3": -0.81, "Cl4": -0.81}, "work_function_eV": {"the_layer_alone": 4.17, "with_it": 5.0}, "wavenumbers_cm-1": "20 31 38 91 97 103 149 153 251 371 497 524", "to_the_nearest_spectators_Å": ["Al1–C(l) 2.15", "Cl2–H(l) 2.96", "Cl2–H(l) 3.16"], "structure_Å": "Al1 0.00 0.00 4.50; Cl2 -0.61 2.07 4.46; Cl3 1.76 -0.36 5.66; Cl4 -1.63 -1.34 4.85; C(l) 0.69 -0.17 2.48; H(l) 1.47 2.91 2.53; H(l) -2.42 3.24 2.15"}, "notes": ["Some of the clean face's values are from a cell of another width.", "AlCl3* is bound differently on the clean face (Al to 1 Al; Cl to 1 Al (×2)), so the two faces' values are of unlike states."], "notes_on_the_results": {"doubts": ["AlCl3*, with the layer, moves an atom of the slab by about 0.87 Å, so it doesn't simply lie on the face as that was cut."]}, "run_times": ["a search for a fragment's layers with the learned potential PET-MAD (260 atoms): 10,960 s on 16 vCPUs (AMD EPYC).", "anneals by molecular dynamics, and relaxations with a learned potential, and not DFT (180 atoms): 95 s on one shared H100.", "relaxations with a learned potential, and not DFT, 2 runs (180 to 184 atoms): 2 to 5 s each on one shared H100.", "rev-vdW-DF2 relaxation of a slab in our DFT code, 10 runs (180 to 184 atoms): 311 to 1,407 s each on 16 vCPUs (AMD EPYC, Intel Xeon).", "rev-vdW-DF2 single point on a slab in our DFT code, with a search for lower electronic states, 5 runs (180 to 184 atoms): 63 to 484 s each on 16 vCPUs (AMD EPYC, Intel Xeon).", "a search for a fragment's poses with the learned potential PET-MAD (114 atoms): 880 s on 16 vCPUs (Intel Xeon).", "a search for a fragment's poses among spectators with the learned potential PET-MAD (184 atoms): 6,009 s on 16 vCPUs (Intel Xeon).", "r²SCAN+rVV10 single point on a slab in our DFT code, with a search for lower electronic states, 4 runs (180 to 184 atoms): 305 to 511 s each on 16 vCPUs (AMD EPYC, Intel Xeon).", "optB88-vdW single point on a slab in our DFT code, with a search for lower electronic states, 4 runs (180 to 184 atoms): 132 to 383 s each on 16 vCPUs (AMD EPYC, Intel Xeon).", "RPBE single point on a slab in our DFT code, with a search for lower electronic states, 4 runs (180 to 184 atoms): 83 to 120 s each on 16 vCPUs (AMD EPYC).", "rev-vdW-DF2 force constants of an adsorbate by finite differences in our DFT code (184 atoms): 1,869 s on 16 vCPUs (Intel Xeon).", "rev-vdW-DF2 relaxation with a molecule's height held in our DFT code, with the learned potential PET-MAD choosing the steps, 2 runs (184 atoms): 585 to 691 s each on 16 vCPUs (AMD EPYC, Intel Xeon).", "a run of our DFT code that needed more memory, 2 runs (180 to 184 atoms): 325 to 336 s each on 16 vCPUs (AMD EPYC).", "rev-vdW-DF2 single point on a slab in our DFT code, with a search for lower electronic states, 2 runs (180 to 184 atoms): 182 to 381 s each on 32 vCPUs (AMD EPYC, Intel Xeon)."]}